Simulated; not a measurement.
{"formula": "Hf(SO4)2", "space_group": "Pnma", "property": "lattice thermal conductivity", "of": {"temperature_K": 300}, "method": {"name": "the phonons' Boltzmann equation with three-phonon, four-phonon and isotope scattering, and wave-like tunnelling between branches, on forces from r²SCAN", "program": "The DFT code, and phono3py 4.13, with our own scripts for the force constants, the four-phonon rates and the isotopes' scattering", "known_error": "In our test of r²SCAN near 300 K on 44 crystals that are bonded in three dimensions, it lay typically 13% above single crystals' measured values and 50% above polycrystals', and one in ten was off by a factor of 2. Our first tests had four-phonon rates from the quartic constants alone. With this record's method, on r²SCAN's or r²SCAN+rVV10's forces from the DFT code, 68 crystals' conductivities near 300 K lay a median of 12% above their measured values, and missed them by a factor of 1.3 on average. Most of those have no molecular ion."}, "notes": ["The crystal is taken as perfectly ordered, and any mixing of its elements on one kind of site, as in a solid solution, would usually lower the conductivity, and greatly if their masses differ widely.", "The conductivity is a mean over directions, for the perfect lattice as it is at 0 K, whether or not that survives to this temperature.", "The force constants were fitted to the forces in 36 randomly displaced supercells, with Born charges found by perturbation theory with r²SCAN.", "The strongest bonds set the cubic forces' share, which says little of a loosely held atom.", "The carriers' medians are weighted by the heat that each mode carries, and that of the free path needn't be the product of the other two. These medians follow whichever modes still carry the heat, so more scattering can raise them.", "Branches are counted from the lowest at each wavevector.", "The phonons' mesh has 105 wavevectors, and a listed mode's share of the heat is that of all its equivalent wavevectors together. The modes nearest Γ also stand for the longer waves that the mesh misses, so their shares, and those of the lowest frequencies, depend on the mesh. The four-phonon rates are sampled at random, so the lifetime and share of a mode that is scattered mostly that way can be far off.", "Tunnelling between branches is in the conductivity, and is left out of the shares of the heat and of the medians.", "The grains' walls are taken to scatter every phonon. The values by axis within one grain have the bulk crystal's tunnelling.", "An element's sites are numbered in the order in which the structure lists them.", "Wavevectors q are in the reciprocal axes of the conventional cell.", "The values leave out spin–orbit coupling.", "The remaining notes are on the crystal's structure and ground state.", "The gap in r²SCAN is typically 20 to 30% too narrow, by our tests."], "values": {"conductivity_W_per_m_K": 1.5, "conductivity_by_axis_W_per_m_K": {"a": 1.4, "b": 1.9, "c": 1.2}, "isotopically_pure_conductivity_W_per_m_K": 1.5, "conductivity_in_100_nm_grains_W_per_m_K": 1.3, "conductivity_by_axis_within_one_100_nm_grain_W_per_m_K": {"a": 1.2, "b": 1.6, "c": 1.1}, "frequency_below_which_heat_is_carried_in_100_nm_grains_cm-1": {"50%": 64, "90%": 270}, "percent_of_heat_by_the_lowest_three_branches_in_100_nm_grains": 45, "lattice_thermal_diffusivity_mm2_per_s": 0.66, "isochoric_heat_capacity_MJ_per_m3_K": 2.25, "heat_carriers": {"median_free_path_nm": 7.4, "median_speed_km_per_s": 2.3, "median_lifetime_ps": 3.0, "percent_of_heat_capacity_that_carries_half_the_heat": 0.75}, "frequency_below_which_heat_is_carried_cm-1": {"50%": 53, "90%": 257}, "percent_of_heat_by_frequency_cm-1": {"0 to 50": 47, "50 to 100": 22, "100 to 150": 10, "150 to 200": 6, "200 to 250": 5, "250 to 300": 4, "300 to 350": 1, "350 to 400": 0, "400 to 450": 1, "over 450": 5}, "percent_of_heat_by_branch": {"1": 14, "2": 25, "3": 14, "4": 3, "5": 2, "6": 1, "7 to 132": 41}, "modes_that_carry_the_most_heat": [{"branch": 3, "at": "q = (0, 1/7, 0)", "equivalent_wavevectors": 2, "frequency_cm-1": 49, "speed_km_per_s": 5.1, "lifetime_ps": 11, "percent_of_heat": 7.2}, {"branch": 2, "at": "q = (0, 1/7, 0)", "equivalent_wavevectors": 2, "frequency_cm-1": 26, "speed_km_per_s": 3.0, "lifetime_ps": 23, "percent_of_heat": 5.4}, {"branch": 2, "at": "q = (1/5, 1/7, 1/3)", "equivalent_wavevectors": 8, "frequency_cm-1": 49, "speed_km_per_s": 2.8, "lifetime_ps": 6.6, "percent_of_heat": 4.6}, {"branch": 2, "at": "q = (1/5, 0, 0)", "equivalent_wavevectors": 2, "frequency_cm-1": 28, "speed_km_per_s": 3.3, "lifetime_ps": 14, "percent_of_heat": 3.6}, {"branch": 2, "at": "q = (1/5, 1/7, 0)", "equivalent_wavevectors": 4, "frequency_cm-1": 37, "speed_km_per_s": 2.9, "lifetime_ps": 9.4, "percent_of_heat": 3.5}, {"branch": 3, "at": "q = (1/5, 0, 0)", "equivalent_wavevectors": 2, "frequency_cm-1": 41, "speed_km_per_s": 4.5, "lifetime_ps": 7.7, "percent_of_heat": 3.5}, {"branch": 2, "at": "q = (0, 0, 1/3)", "equivalent_wavevectors": 2, "frequency_cm-1": 36, "speed_km_per_s": 3.4, "lifetime_ps": 7.5, "percent_of_heat": 2.9}, {"branch": 1, "at": "q = (0, 1/7, 1/3)", "equivalent_wavevectors": 4, "frequency_cm-1": 41, "speed_km_per_s": 2.8, "lifetime_ps": 7.1, "percent_of_heat": 2.9}], "heat_capacity_weighted_anharmonic_linewidth_percent_of_frequency": 3.1, "cubic_forces_at_classical_thermal_displacements_percent_of_harmonic": 12, "four_phonon_percent_of_heat_carrying_phonons_scattering": 20, "tunnelling_percent_of_conductivity": 29}, "structure": {"cell": {"a": 8.594, "b": 5.447, "c": 10.913}, "sites": [["Hf", "4c", 0.2448, 0.25, 0.1036], ["S", "4c", 0.1467, 0.25, 0.4072], ["S", "4c", 0.4986, 0.25, 0.6554], ["O", "4c", 0.07, 0.25, 0.9677], ["O", "4c", 0.1077, 0.25, 0.746], ["O", "4c", 0.2612, 0.25, 0.307], ["O", "4c", 0.4869, 0.25, 0.1428], ["O", "8d", 0.1057, 0.5327, 0.1621], ["O", "8d", 0.1674, 0.0287, 0.4825]], "relaxed_in": "r²SCAN", "starting_structure": "a calculated one from the Materials Cloud three-dimensional crystals database, as copied in the data set Massive Atomic Diversity"}, "ground_state": {"method": "r²SCAN", "program": "dft", "energy_above_hull_meV_per_atom": 0, "magnetic_order": "none"}, "notes_on_the_results": {"notes": ["The isotopes' scattering is by Tamura's formula, with each atom's density of modes from our own sum over 7,575 wavevectors, in place of phono3py's widths.", "The four-phonon rates are our own sum of the golden rule. Beside the quartic constants, their amplitude has the cubic ones in second order, which cancel much of the quartic term where stiff bonds swing.", "Resonances, which the three-phonon rates already count, are subtracted from the four-phonon ones, and a rate that then falls below zero is set to zero.", "The mean conductivity may not be converged, since in the relaxation-time approximation it changes by 18% between a coarser mesh of phonons and this one.", "The conductivity along c may not be converged, since the mesh of phonons has no more wavevectors along c than the coarser one that checks it.", "The values along a and b are rough, since in the relaxation-time approximation they change by up to 29% between a coarser mesh of phonons and this one.", "The conductivity would be 22% higher without four-phonon scattering, and unchanged in the relaxation-time approximation.", "Our own correction for the longest sound waves, which phono3py's mesh samples poorly, gives 13% of the conductivity.", "Tunnelling isn't calculated again for the mean values without four-phonon scattering, with one isotope of each element and in grains, but is held at 0.43 W/(m K).", "By the fitted force constants, the lowest optical mode at Γ is 45 cm⁻¹, moving the atoms mostly along b, with 46% of its kinetic energy on O (28% on O6), 43% on Hf and 11% on S; and the lowest mode of the waves that double the cell, at q = (0, 0, 1/2), is 36 cm⁻¹, moving the atoms mostly along b, with 47% of its kinetic energy on Hf, 39% on O (20% on O6) and 15% on S. Under 40 cm⁻¹ the fit can be off by tens of cm⁻¹, and can hide a weak instability.", "A separate calculation of its harmonic spectrum, by frozen waves, found no imaginary mode at its own wavevectors."]}, "run_times": {"this_property": ["Drawing of randomly displaced supercells: 3 s on 4 vCPUs (AMD EPYC).", "r²SCAN single point, 40 runs: from 15 s (132 atoms, 2 k-points) to 80 s (220 atoms, 4 k-points) on 16 vCPUs (AMD EPYC), summing to 20 min.", "r²SCAN DFPT permittivity and Born charges with their ground state (44 atoms, 24 k-points, further k-points of its own for the field's response): 42 s on 16 vCPUs (AMD EPYC).", "phono3py and our own script, phonon Boltzmann transport with three-phonon scattering and randomly sampled four-phonon processes, after a fit of force constants to given forces (44 atoms, 105 three-phonon q-points): 16 min on 16 vCPUs (AMD EPYC).", "Together these used 9.8 vCPU-hours."]}}